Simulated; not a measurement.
{"formula": "C18H24CuN6O10", "space_group": "P-1", "property": "orbital make-up of the electronic states", "method": {"name": "r²SCAN+rVV10, with Löwdin's projections of the states", "program": "our DFT code", "known_error": "In our tests on 61 crystals, our DFT code and VASP agreed within 0.05 eV on a centre and 1 point on a share nine times in ten, but another choice of orbitals often changes a share by 10 to 60% of itself, and typically moves a centre by 0.1 eV, or by 0.3 for an early metal's d and 0.7 for a metal's p."}, "notes": ["Our DFT code projects the states on free atoms' orbitals, made orthogonal by Löwdin's method, and our own script averages over energy, so counts and shares are approximate.", "A shell's centre is the mean energy of the middle 80% of its filled states, over all its element's atoms, and its marks are the means around their 10% and 90% points. Its count includes its share of the bonds, so a formally empty shell has one too.", "Energies are from the valence-band top, and states are counted down to −12 eV. A shell may have gaps between its marks, so its centre is a mean and needn't be a level. Weight in a distant band can pull a mark far out, and the centre too.", "The shares of the highest filled and the lowest empty state are means over any states that are degenerate with them. Those within 0.3 eV can differ, since a flatter band nearby can outweigh that state.", "The rest of the states lies in shells that aren't named, such as most elements' outer s, or in no orbital, as between the atoms. Most metals' empty p shells aren't projected on, so their neighbours' counts and shares take in part of that weight.", "The remaining notes are on the crystal's structure and ground state.", "r²SCAN binds monovalent Cu in oxides too weakly against divalent Cu and the metal, by about 0.1 eV for each Cu atom in our test against measurement. So it makes Cu₂O unstable against CuO and Cu, though the real one is stable.", "Without a U, the gap in r²SCAN+rVV10 of a compound with moments on an open d shell can be several times too narrow.", "r²SCAN+rVV10 can choose the wrong magnetic order, or give one to a crystal that really has none."], "caution": "Some of these results are doubtful; see the notes after them.", "structure": {"cell": {"a": 7.216, "b": 7.895, "c": 9.425, "alpha": 86.8, "beta": 71.44, "gamma": 79.31}, "sites": [["N", "2i", 0.0368, 0.1344, 0.815], ["N", "2i", 0.0402, 0.0498, 0.6907], ["N", "2i", 0.1443, 0.2949, 0.6227], ["H", "2i", 0.1068, 0.377, 0.8493], ["H", "2i", 0.1277, 0.1099, 0.1803], ["H", "2i", 0.1308, 0.115, 0.462], ["H", "2i", 0.2092, 0.5879, 0.7144], ["H", "2i", 0.2733, 0.1508, 0.0187], ["H", "2i", 0.2404, 0.3079, 0.3251], ["H", "2i", 0.2834, 0.616, 0.9223], ["H", "2i", 0.3448, 0.4167, 0.9388], ["H", "2i", 0.346, 0.8185, 0.5496], ["H", "2i", 0.3556, 0.5448, 0.1663], ["H", "2i", 0.3835, 0.8277, 0.9748], ["H", "2i", 0.4113, 0.8984, 0.8139], ["Cu", "1a", 0, 0, 0], ["C", "2i", 0.097, 0.2817, 0.7744], ["C", "2i", 0.1056, 0.1477, 0.5767], ["C", "2i", 0.2169, 0.4323, 0.5303], ["C", "2i", 0.2438, 0.5772, 0.5942], ["C", "2i", 0.2603, 0.4197, 0.3761], ["C", "2i", 0.3195, 0.7074, 0.5016], ["C", "2i", 0.3308, 0.5528, 0.2854], ["C", "2i", 0.3631, 0.6973, 0.3466], ["C", "2i", 0.4448, 0.8388, 0.247], ["O", "2i", 0.1328, 0.1563, 0.0817], ["O", "2i", 0.2332, 0.512, 0.9661], ["O", "2i", 0.3259, 0.8329, 0.8932], ["O", "2i", 0.4443, 0.9774, 0.3057], ["O", "2i", 0.4873, 0.1928, 0.8935]], "relaxed_in": "r²SCAN+rVV10", "starting_structure": "a measured one from the Crystallography Open Database"}, "values": {"filled_shells": {"N 2p": {"electrons_per_atom": 3.2, "centre_eV": -5.33, "lower_mark_eV": -10.5, "upper_mark_eV": -2.0}, "H 1s": {"electrons_per_atom": 0.5, "centre_eV": -6.84, "lower_mark_eV": -9.8, "upper_mark_eV": -3.7}, "Cu 3d": {"electrons_per_atom": 9.2, "centre_eV": -2.13, "lower_mark_eV": -4.7, "upper_mark_eV": -0.5}, "C 2p": {"electrons_per_atom": 2.6, "centre_eV": -5.25, "lower_mark_eV": -9.9, "upper_mark_eV": -1.3}, "O 2p": {"electrons_per_atom": 4.9, "centre_eV": -3.83, "lower_mark_eV": -7.9, "upper_mark_eV": -1.1}}, "shares_within_0.3_eV_of_the_valence_band_top_percent": {"Cu 3d": 64, "O 2p": 29, "N 2p": 2, "C 2p": 1, "the rest": 4}, "shares_within_0.3_eV_of_the_conduction_band_bottom_percent": {"Cu 3d": 64, "O 2p": 14, "N 2p": 11, "C 2p": 1, "the rest": 10}, "shares_of_the_highest_filled_state_percent": {"Cu 3d": 63, "O 2p": 31, "N 2p": 2, "C 2p": 1, "the rest": 4}, "shares_of_the_lowest_empty_state_percent": {"Cu 3d": 64, "O 2p": 14, "N 2p": 11, "C 2p": 1, "H 1s": 1, "the rest": 10}, "other_spins_edge_below_the_valence_band_top_eV": 0.47, "other_spins_edge_above_the_conduction_band_bottom_eV": 1.36, "top_and_bottom_have_opposite_spins": false}, "ground_state": {"method": "r²SCAN+rVV10", "program": "our DFT code", "energy_above_hull_meV_per_atom": 198, "magnetic_order": "ferromagnetic", "kind_of_order_is_decided_in_this_method": false}, "notes_on_the_results": {"notes": ["What a shell has below the lowest energy that is counted, as in the 2s bands of N, O and F, is left out, so its count can be short. That limit may run through a band here, so the marks and centres of N 2p may depend on it.", "The remaining notes are on the crystal's structure and ground state.", "Its volume ends 8% smaller than in the measured structure from which it began. The calculation leaves out thermal and zero-point expansion.", "The magnetic order is undecided, since the lowest states are too close to rank with confidence. The spins lie 7.2 Å or more apart and hardly couple, so they would be paramagnetic at all but the lowest temperatures."]}, "run_times": {"this_property": ["Our DFT code, r²SCAN+rVV10 single point with density of states (59 atoms, 48 k-points, 441-point k-mesh for the density of states, spin-polarised): 31 min on 16 vCPUs (AMD EPYC)."]}}